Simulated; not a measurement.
{"material": "amorphous SiO₂/largely crystalline HfO₂ with an oxide layer of U, at 10.9×10¹⁴ cations/cm²", "family": "thinner and thicker dipole layers between amorphous silica and largely crystalline hafnia", "design": {"dopant": "U", "codopant": null, "share": 50, "cations": 12}, "added_cations_1e14_per_cm2": {"U": 10.88}, "method": "Learned potentials made this structure. NEP89 quenched the two films, and PET-MAD relaxed them, and then, with every mass set to 25 u, melted the middle of the stack at 5000 K, held it at 3200 K for 4.5 ps, cooled it to 1400 K in 9 ps and then to 100 K, and relaxed it. r²SCAN at 500 eV (PAW, Γ point, dipole correction) then relaxed it for up to 12 steps, towards 0.12 eV/Å. Atoms tagged 0 stayed where the potentials put them, and those tagged 2 moved as one body. The undoped stacks' and crystalline oxides' values were calculated beforehand in the DFT code, with the same PAW files. A threshold shift is the vacuum step of a blank, which is the same stack with a layer of HfO₂, less this stack's. The blank's layer has as many cations as this one. What HSE06 adds to the blank is taken from a blank with eight. No cell was tested for whether bonds still join the silica to the hafnia.", "check_against_measurements": "At this dose the method failed its check. With La, Al and Y, mean shifts from the blank were 0.37 V off, where predicting no shift gives 0.29, though the three came out in the measured order. From the stack with no layer, which wasn't the check's zero, they were 0.20 V off. The measured values were interpolated or scaled from other doses, and the other elements and quantities are unchecked at this one. No measured shift was compared for U.", "limits": "There is no silicon channel, gate metal or fixed charge, and the layer was put at the interface by hand. The potentials have no explicit long-range electrostatics. PET-MAD's energies favour large dipoles more than r²SCAN's do, so it probably exaggerates differences between layers. The slab's free faces can set its gap. The melt's height is fixed by an assumed volume for each oxide, which the added thickness mostly repeats.", "note": "This is one small glass. Its step scatters from glass to glass by 0.6 to 1.2 V, depending on the layer, so only the mean of many is a prediction. A state's shares are as the DFT code divides it among the atoms, and another division would give other shares.", "zero_of_the_shifts": "The blank only adds HfO₂ to HfO₂, which should shift nothing, yet its vacuum step lies 0.41 ± 0.05 V from that of the stack with no layer, for an unknown cause. So the zero of these shifts is unsure by about that much, and those from the blank were mostly more negative than the measured ones. This layer's mean shift is negative from the blank and positive from the stack with no layer, so the calculation doesn't show which way it moves a threshold.", "threshold_shift_of_all_cells_V": {"mean": -0.301, "standard_error": 0.068, "cells": 117, "mean_from_the_stack_with_no_layer": 0.096}, "r2SCAN": {"vacuum_step_hafnia_less_silica_eV": -0.972, "slab_gap_eV": 1.276, "highest_filled_state_shares": {"Si": 0.0, "O": 0.95, "Hf": 0.04, "U": 0.01}, "lowest_empty_state_shares": {"Si": 0.0, "O": 0.08, "Hf": 0.0, "U": 0.92}, "threshold_shift_V": -0.964, "largest_force_left_eV_per_angstrom": 0.714, "dopants": {"U": {"effective_coordination_number": 4.27, "oxygen_bond_angstrom": 1.991, "share_of_its_oxygens_on_Si": 0.16, "share_of_its_oxygens_on_Hf": 0.31}}, "Si_O_Si_bridges": 44, "oxygens_on_one_Si": 8, "O_O_bonds": 0}, "structure_from_the_learned_potentials": {"cell_angstrom": [10.5, 10.5, 33.0], "elements": "Si O Si Si Si O O Si O O Si O O O O O Si O Si O O O O Si O Si Si O O O O Si O O O Si Si Si O O O Si Si Si Si O Si O O O O O O Si O O Si O O O O O O O O O Si O O Si O O Hf Hf O O O O Hf O Hf O O O O O O O Hf O O O O Hf Hf O O O Hf Hf O O Hf Hf O O O Hf O O O O O O O Hf Hf O Hf O O O O O O O O Hf O Hf O Hf Hf O O Hf O Hf O Hf O Hf Hf O O O O O O O U U O O O U O U U O U O O U O U O U O O O O U O O U O O O U O O O O O O O O O O O O", "tags": "000101000001100001110101011000110100001110110110101011000011010011101011212221211122111211212222122122212211221122212211112211121211211221221111111111111111111111111111111111111111111111111111", "positions_angstrom": [[4.517, 4.554, 6.414], [3.075, 4.313, 7.107], [4.161, 9.939, 6.431], [5.76, 6.731, 13.791], [8.043, 7.101, 6.497], [4.382, 0.594, 10.419], [4.951, 3.144, 5.757], [3.866, 0.668, 8.912], [1.1, 3.578, 8.774], [8.564, 9.489, 8.862], [5.426, 1.963, 6.774], [0.686, 1.439, 14.813], [5.546, 2.999, 13.08], [9.339, 2.092, 8.502], [1.422, 2.11, 6.667], [8.844, 5.83, 5.9], [1.598, 0.598, 7.247], [4.856, 8.05, 14.152], [5.039, 9.66, 14.216], [10.422, 9.654, 10.892], [9.036, 8.365, 6.559], [3.217, 6.49, 10.858], [6.899, 2.22, 7.34], [8.66, 7.073, 12.725], [2.257, 0.732, 8.726], [4.776, 6.89, 10.936], [8.84, 9.417, 10.526], [7.51, 6.721, 7.994], [4.508, 1.939, 8.128], [8.569, 0.456, 6.605], [0.914, 9.461, 13.468], [1.047, 10.106, 11.982], [5.689, 4.797, 7.521], [8.183, 3.703, 18.384], [2.621, 10.382, 6.212], [6.006, 6.187, 8.293], [9.541, 4.578, 6.616], [8.461, 1.982, 7.121], [4.846, 8.507, 10.853], [5.682, 6.152, 9.838], [7.902, 0.091, 11.113], [9.264, 9.726, 7.395], [2.302, 5.912, 12.067], [0.848, 7.943, 14.033], [1.624, 3.633, 7.221], [8.048, 1.67, 13.389], [1.154, 2.175, 13.47], [5.227, 0.574, 5.959], [5.458, 6.336, 12.27], [0.638, 4.596, 6.356], [0.991, 5.281, 11.348], [5.017, 7.252, 7.572], [0.956, 1.205, 12.164], [4.094, 9.829, 11.389], [9.304, 4.631, 8.249], [4.519, 5.859, 5.423], [5.155, 7.275, 5.946], [0.322, 10.137, 7.44], [6.214, 7.726, 16.792], [2.507, 9.617, 11.45], [6.736, 7.377, 5.562], [9.753, 7.599, 13.814], [4.384, 8.617, 5.524], [4.37, 9.854, 8.071], [8.508, 7.992, 11.365], [9.648, 3.538, 10.716], [10.233, 4.474, 11.945], [8.979, 3.137, 6.099], [10.222, 8.868, 19.977], [10.008, 3.449, 9.134], [3.18, 4.904, 12.931], [2.74, 2.409, 13.669], [3.677, 2.94, 26.057], [1.996, 6.755, 23.4], [8.92, 1.529, 25.572], [3.679, 1.568, 27.531], [1.93, 4.058, 25.755], [7.298, 2.739, 20.492], [0.178, 2.943, 26.052], [7.19, 2.691, 23.906], [5.358, 1.29, 23.391], [2.722, 0.948, 17.456], [5.425, 1.529, 25.571], [3.675, 6.827, 27.502], [7.339, 8.663, 20.052], [0.194, 8.016, 23.822], [7.164, 7.984, 23.803], [1.932, 9.314, 25.743], [5.374, 6.658, 23.431], [3.629, 2.646, 23.936], [7.177, 4.388, 27.575], [5.347, 2.768, 22.106], [3.674, 4.385, 27.577], [0.18, 8.198, 26.023], [5.425, 5.536, 27.141], [8.926, 4.055, 25.76], [7.127, 0.162, 23.616], [3.683, 9.624, 27.561], [8.93, 0.273, 27.149], [8.914, 6.538, 23.441], [5.425, 4.056, 25.765], [0.179, 4.388, 27.57], [7.18, 8.194, 26.027], [0.221, 4.096, 22.303], [0.176, 6.828, 27.495], [5.423, 6.783, 25.549], [2.02, 8.322, 21.968], [1.867, 2.079, 20.092], [5.434, 9.312, 25.746], [1.93, 6.787, 25.545], [7.53, 3.489, 15.687], [3.699, 5.443, 23.691], [7.174, 1.57, 27.532], [0.182, 9.625, 27.561], [0.179, 1.569, 27.522], [8.889, 1.234, 23.492], [3.681, 8.195, 26.025], [7.174, 6.828, 27.504], [3.733, 4.081, 22.217], [3.693, 7.888, 23.976], [4.215, 10.452, 15.302], [6.519, 2.58, 10.374], [8.921, 6.784, 25.546], [7.184, 9.624, 27.566], [8.913, 5.158, 21.843], [1.918, 5.302, 21.918], [9.076, 2.66, 22.114], [1.929, 5.536, 27.134], [0.166, 5.525, 23.736], [7.175, 2.941, 26.058], [0.275, 2.734, 23.923], [7.174, 9.228, 22.09], [8.927, 5.535, 27.136], [3.454, 0.682, 20.005], [3.57, 8.676, 17.1], [5.432, 0.273, 27.15], [1.933, 1.531, 25.57], [0.178, 9.304, 22.112], [8.93, 9.313, 25.744], [1.933, 0.274, 27.147], [3.598, 0.176, 23.088], [1.878, 1.319, 23.436], [7.121, 3.976, 22.291], [8.973, 0.094, 15.652], [0.188, 3.348, 20.321], [4.888, 9.212, 19.21], [3.146, 6.18, 17.895], [8.785, 8.381, 17.333], [2.024, 2.777, 22.015], [1.388, 0.428, 21.513], [0.194, 1.146, 16.823], [8.973, 2.053, 19.886], [10.096, 2.812, 16.785], [1.239, 7.664, 15.569], [5.283, 8.156, 21.949], [1.789, 7.878, 17.655], [5.463, 5.498, 14.75], [3.836, 9.552, 21.133], [4.234, 3.724, 14.351], [4.652, 6.659, 19.956], [3.573, 4.076, 17.98], [9.037, 5.52, 12.35], [8.353, 1.142, 18.261], [5.323, 7.231, 18.427], [6.662, 9.861, 14.48], [6.813, 2.952, 17.249], [3.441, 3.637, 20.044], [8.952, 7.554, 19.529], [0.264, 1.174, 19.129], [1.764, 7.083, 13.032], [4.817, 10.324, 12.751], [3.096, 4.356, 15.802], [7.114, 1.914, 11.904], [5.628, 0.088, 21.584], [8.957, 7.907, 21.919], [7.806, 9.137, 15.942], [1.918, 3.17, 18.119], [8.874, 0.041, 21.728], [0.238, 6.83, 18.37], [4.43, 0.286, 17.446], [4.956, 2.566, 16.103], [7.18, 5.454, 23.733], [5.496, 5.226, 21.897], [5.36, 4.869, 17.841], [2.346, 8.53, 19.374], [0.697, 9.867, 17.039], [0.247, 3.515, 13.138], [5.425, 2.196, 18.47], [0.144, 0.147, 23.698], [7.353, 7.176, 13.742], [7.62, 6.369, 18.943], [6.261, 10.435, 17.123]]}, "structure_after_r2SCAN": {"cell_angstrom": [10.5, 10.5, 33.0], "elements": "Si O Si Si Si O O Si O O Si O O O O O Si O Si O O O O Si O Si Si O O O O Si O O O Si Si Si O O O Si Si Si Si O Si O O O O O O Si O O Si O O O O O O O O O Si O O Si O O Hf Hf O O O O Hf O Hf O O O O O O O Hf O O O O Hf Hf O O O Hf Hf O O Hf Hf O O O Hf O O O O O O O Hf Hf O Hf O O O O O O O O Hf O Hf O Hf Hf O O Hf O Hf O Hf O Hf Hf O O O O O O O U U O O O U O U U O U O O U O U O U O O O O U O O U O O O U O O O O O O O O O O O O", "tags": "000101000001100001110101011000110100001110110110101011000011010011101011212221211122111211212222122122212211221122212211112211121211211221221111111111111111111111111111111111111111111111111111", "positions_angstrom": [[4.517, 4.554, 6.414], [3.075, 4.313, 7.107], [4.161, 9.939, 6.431], [5.768, 6.785, 13.787], [8.043, 7.101, 6.497], [4.382, 0.612, 10.418], [4.951, 3.144, 5.757], [3.866, 0.668, 8.912], [1.1, 3.578, 8.774], [8.564, 9.489, 8.862], [5.426, 1.963, 6.774], [0.774, 1.523, 14.792], [5.56, 3.156, 12.534], [9.339, 2.092, 8.502], [1.422, 2.11, 6.667], [8.844, 5.83, 5.9], [1.598, 0.598, 7.247], [4.882, 8.087, 14.22], [5.022, 9.701, 14.217], [10.372, 9.668, 10.874], [9.036, 8.365, 6.559], [3.19, 6.53, 10.833], [6.899, 2.22, 7.34], [8.634, 7.106, 12.68], [2.257, 0.732, 8.726], [4.752, 6.932, 10.913], [8.792, 9.441, 10.517], [7.51, 6.721, 7.994], [4.508, 1.939, 8.128], [8.569, 0.456, 6.605], [0.945, 9.541, 13.401], [1.02, 10.156, 11.9], [5.689, 4.797, 7.521], [8.214, 4.508, 17.985], [2.621, 10.382, 6.212], [6.006, 6.187, 8.293], [9.541, 4.578, 6.616], [8.461, 1.982, 7.121], [4.826, 8.545, 10.829], [5.672, 6.168, 9.842], [7.895, 0.139, 11.116], [9.264, 9.726, 7.395], [2.272, 5.969, 12.042], [0.822, 8.035, 13.968], [1.624, 3.633, 7.221], [8.118, 2.042, 13.19], [1.21, 2.201, 13.403], [5.227, 0.574, 5.959], [5.381, 6.399, 12.278], [0.638, 4.596, 6.356], [0.959, 5.354, 11.305], [5.017, 7.252, 7.572], [0.899, 1.256, 12.096], [4.032, 9.847, 11.362], [9.304, 4.631, 8.249], [4.519, 5.859, 5.423], [5.155, 7.275, 5.946], [0.322, 10.137, 7.44], [6.353, 8.022, 16.638], [2.44, 9.641, 11.304], [6.736, 7.377, 5.562], [9.754, 7.678, 13.705], [4.384, 8.617, 5.524], [4.37, 9.854, 8.071], [8.447, 8.008, 11.319], [9.62, 3.546, 10.726], [10.242, 4.518, 11.943], [8.979, 3.137, 6.099], [10.194, 9.469, 20.002], [10.008, 3.449, 9.134], [3.115, 4.932, 12.921], [2.815, 2.381, 13.498], [3.577, 3.731, 25.974], [1.915, 7.486, 23.32], [8.82, 2.32, 25.489], [3.579, 2.359, 27.448], [1.83, 4.849, 25.672], [7.174, 3.866, 20.18], [0.078, 3.734, 25.97], [7.107, 3.478, 23.811], [5.264, 2.064, 23.333], [2.69, 0.912, 17.272], [5.326, 2.32, 25.488], [3.575, 7.619, 27.419], [7.416, 9.506, 20.028], [0.133, 8.763, 23.73], [7.039, 8.744, 23.733], [1.832, 10.106, 25.66], [5.273, 7.389, 23.366], [3.537, 3.428, 23.83], [7.078, 5.179, 27.493], [5.289, 3.479, 21.988], [3.574, 5.177, 27.494], [0.081, 8.989, 25.94], [5.326, 6.327, 27.058], [8.826, 4.846, 25.678], [7.017, 0.955, 23.547], [3.583, 10.415, 27.478], [8.83, 1.064, 27.066], [8.822, 7.274, 23.398], [5.325, 4.847, 25.682], [0.08, 5.179, 27.487], [7.08, 8.986, 25.944], [0.118, 4.852, 22.188], [0.077, 7.619, 27.412], [5.323, 7.574, 25.466], [1.972, 9.062, 21.849], [1.699, 2.658, 20.063], [5.335, 10.104, 25.663], [1.83, 7.579, 25.462], [7.92, 4.373, 15.381], [3.581, 6.192, 23.603], [7.075, 2.361, 27.45], [0.082, 10.416, 27.478], [0.079, 2.36, 27.439], [8.797, 2.037, 23.408], [3.582, 8.986, 25.942], [7.075, 7.619, 27.421], [3.622, 4.796, 22.134], [3.609, 8.668, 23.852], [4.286, 10.53, 15.351], [6.724, 2.593, 10.022], [8.822, 7.575, 25.463], [7.084, 10.416, 27.484], [8.836, 5.952, 21.73], [1.822, 6.036, 21.82], [8.895, 3.418, 21.928], [1.829, 6.327, 27.051], [0.079, 6.26, 23.644], [7.075, 3.733, 25.975], [0.108, 3.496, 23.805], [7.117, 10.006, 22.061], [8.827, 6.327, 27.053], [3.293, 1.182, 19.924], [3.702, 8.693, 17.111], [5.332, 1.065, 27.067], [1.833, 2.322, 25.487], [0.053, 10.057, 22.073], [8.83, 10.104, 25.661], [1.833, 1.065, 27.064], [3.493, 0.951, 23.009], [1.756, 2.072, 23.388], [7.018, 4.741, 22.179], [8.788, 0.568, 15.736], [0.093, 4.103, 20.148], [4.774, 9.658, 19.181], [2.757, 6.283, 17.747], [8.691, 9.032, 17.466], [1.87, 3.505, 21.941], [1.258, 1.142, 21.468], [0.2, 1.493, 16.817], [8.812, 3.027, 19.657], [10.177, 3.172, 16.566], [1.135, 7.892, 15.544], [5.215, 8.81, 21.793], [1.668, 8.164, 17.589], [5.488, 5.491, 14.683], [3.767, 10.178, 21.159], [4.387, 3.688, 14.048], [4.399, 7.026, 19.712], [3.566, 4.382, 17.918], [9.029, 5.541, 12.33], [8.02, 2.085, 18.08], [5.269, 7.588, 18.264], [6.652, 9.993, 14.35], [6.958, 3.71, 16.764], [3.31, 4.166, 19.987], [8.845, 8.19, 19.619], [-0.046, 1.82, 19.107], [1.78, 7.123, 13.056], [4.585, 10.29, 12.792], [3.413, 4.028, 15.788], [7.351, 2.184, 11.611], [5.51, 0.776, 21.513], [8.842, 8.656, 21.919], [7.778, 9.469, 15.908], [1.965, 3.202, 18.055], [8.797, 0.754, 21.74], [-0.001, 7.316, 18.46], [4.457, 0.52, 17.445], [5.798, 2.73, 15.284], [7.09, 6.206, 23.633], [5.369, 5.956, 21.842], [5.357, 5.398, 17.658], [2.181, 8.865, 19.208], [0.514, 10.176, 17.126], [0.326, 3.569, 13.105], [5.002, 2.77, 17.77], [0.052, 0.915, 23.664], [7.346, 7.211, 13.681], [7.322, 7.08, 19.1], [6.29, 10.685, 17.159]]}, "run_times": ["melt and quench of 2 cells with the learned potential PET-MAD, 64 runs (192 atoms): 3,184 to 7,906 s each on 4 vCPUs (AMD EPYC, Intel Xeon).", "r²SCAN relaxation, 128 runs (192 atoms): 1,016 to 10,690 s each on 16 vCPUs (AMD EPYC, Intel Xeon).", "HSE06 single point, 4 runs (192 atoms): 844 to 1,442 s each on 16 vCPUs (AMD EPYC)."]}